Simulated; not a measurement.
{"material": "amorphous SiO₂/largely crystalline HfO₂ with an oxide layer of 50% Mg and 50% Nb, at 10.9×10¹⁴ cations/cm²", "family": "thinner and thicker dipole layers between amorphous silica and largely crystalline hafnia", "design": {"dopant": "Mg", "codopant": "Nb", "share": 50, "cations": 12}, "added_cations_1e14_per_cm2": {"Mg": 5.44, "Nb": 5.44}, "method": "Learned potentials made this structure. NEP89 quenched the two films, and PET-MAD relaxed them, and then, with every mass set to 25 u, melted the middle of the stack at 5000 K, held it at 3200 K for 4.5 ps, cooled it to 1400 K in 9 ps and then to 100 K, and relaxed it. r²SCAN at 500 eV (PAW, Γ point, dipole correction) then relaxed it for up to 12 steps, towards 0.12 eV/Å. Atoms tagged 0 stayed where the potentials put them, and those tagged 2 moved as one body. The undoped stacks' and crystalline oxides' values were calculated beforehand in the DFT code, with the same PAW files. A threshold shift is the vacuum step of a blank, which is the same stack with a layer of HfO₂, less this stack's. The blank's layer has as many cations as this one. What HSE06 adds to the blank is taken from a blank with eight. No cell was tested for whether bonds still join the silica to the hafnia.", "check_against_measurements": "At this dose the method failed its check. With La, Al and Y, mean shifts from the blank were 0.37 V off, where predicting no shift gives 0.29, though the three came out in the measured order. From the stack with no layer, which wasn't the check's zero, they were 0.20 V off. The measured values were interpolated or scaled from other doses, and the other elements and quantities are unchecked at this one. Measured with Mg alone, in other stacks: −0.2 V (Ritzenthaler et al., ICICDT 2015) and −0.5 V (Sato et al., VLSI Symposium 2008), both at unknown doses. No measured shift was compared for Nb.", "limits": "There is no silicon channel, gate metal or fixed charge, and the layer was put at the interface by hand. The potentials have no explicit long-range electrostatics. PET-MAD's energies favour large dipoles more than r²SCAN's do, so it probably exaggerates differences between layers. The slab's free faces can set its gap. The melt's height is fixed by an assumed volume for each oxide, which the added thickness mostly repeats.", "note": "This is one small glass. Its step scatters from glass to glass by 0.6 to 1.2 V, depending on the layer, so only the mean of many is a prediction. A state's shares are as the DFT code divides it among the atoms, and another division would give other shares.", "zero_of_the_shifts": "The blank only adds HfO₂ to HfO₂, which should shift nothing, yet its vacuum step lies 0.41 ± 0.05 V from that of the stack with no layer, for an unknown cause. So the zero of these shifts is unsure by about that much, and those from the blank were mostly more negative than the measured ones. This layer's mean shift is negative from the blank and positive from the stack with no layer, so the calculation doesn't show which way it moves a threshold.", "threshold_shift_of_all_cells_V": {"mean": -0.16, "standard_error": 0.075, "cells": 128, "mean_from_the_stack_with_no_layer": 0.25}, "r2SCAN": {"vacuum_step_hafnia_less_silica_eV": -1.795, "slab_gap_eV": 3.037, "highest_filled_state_shares": {"O": 0.94, "Si": 0.04, "Hf": 0.0, "Mg": 0.01, "Nb": 0.0}, "lowest_empty_state_shares": {"O": 0.31, "Si": 0.0, "Hf": 0.04, "Mg": 0.0, "Nb": 0.64}, "threshold_shift_V": -0.188, "largest_force_left_eV_per_angstrom": 0.031, "dopants": {"Mg": {"effective_coordination_number": 3.98, "oxygen_bond_angstrom": 2.008, "share_of_its_oxygens_on_Si": 0.53, "share_of_its_oxygens_on_Hf": 0.37}, "Nb": {"effective_coordination_number": 4.71, "oxygen_bond_angstrom": 1.927, "share_of_its_oxygens_on_Si": 0.15, "share_of_its_oxygens_on_Hf": 0.58}}, "Si_O_Si_bridges": 41, "oxygens_on_one_Si": 14, "O_O_bonds": 0}, "structure_from_the_learned_potentials": {"cell_angstrom": [10.5, 10.5, 30.0], "elements": "O Si O O O O O O O O O O O Si Si Si O O Si Si O O O O Si Si O Si Si O Si O Si O O O O Si O Si Si O O O Si O O O O O Si O O O O O O O Si O Si O Si O O Si Si Si Si O O O Hf O O Hf Hf O O O O O O O O O O O O Hf O O O Hf O Hf O O O O O O Hf O Hf O O Hf Hf Hf O O Hf O O O Hf Hf O O O O Hf O Hf Hf O Hf O Hf O Hf O O Hf Hf O O O Hf O O O Hf O O O O O Mg O O O O O O Nb O O Mg O O Mg Mg O Nb O O Mg Nb Mg Nb Nb O Nb O O", "tags": "011001110001000011001101111100011001001110000010100101100001111000110011111211222221112122211112112122211122112122221122112121221122211222111212111111111111111111111111111111111", "positions_angstrom": [[9.02, 7.674, 6.047], [8.967, 10.281, 14.34], [3.336, 7.822, 10.866], [6.569, 7.898, 8.657], [5.704, 0.952, 7.698], [3.521, 5.122, 15.878], [7.028, 6.239, 12.761], [2.305, 1.646, 9.915], [7.184, 9.766, 6.109], [5.627, 4.313, 5.481], [6.888, 3.154, 7.366], [1.674, 1.875, 12.52], [9.786, 10.264, 6.006], [10.114, 6.482, 6.385], [3.222, 9.884, 6.327], [6.782, 3.162, 5.737], [10.016, 0.552, 13.343], [8.541, 3.928, 19.215], [4.653, 4.762, 6.746], [9.652, 3.538, 6.021], [5.689, 6.005, 10.402], [1.046, 6.704, 10.577], [3.261, 10.345, 7.879], [5.728, 2.62, 9.742], [5.895, 5.476, 11.93], [2.041, 7.771, 9.806], [1.738, 9.392, 9.689], [5.841, 6.945, 16.668], [9.175, 4.836, 8.643], [6.327, 1.685, 5.247], [5.993, 0.391, 6.175], [7.04, 10.228, 9.874], [4.054, 9.042, 11.635], [0.166, 2.249, 5.88], [3.303, 5.57, 6.322], [10.28, 5.316, 12.51], [5.41, 5.811, 7.712], [2.508, 6.942, 6.739], [5.672, 6.811, 19.452], [5.476, 2.643, 11.327], [7.767, 8.812, 9.366], [2.224, 7.022, 8.332], [3.272, 8.268, 6.247], [9.987, 6.098, 7.977], [8.67, 9.215, 6.537], [1.891, 0.118, 5.706], [8.398, 8.08, 10.604], [4.352, 3.371, 7.583], [6.047, 1.223, 11.893], [10.084, 5.055, 5.575], [0.534, 0.724, 6.409], [9.869, 4.576, 10.066], [1.067, 7.062, 6.028], [4.298, 10.324, 10.599], [6.279, 3.877, 11.946], [8.748, 9.251, 8.159], [8.274, 3.358, 5.166], [9.363, 3.619, 7.605], [5.638, 2.512, 8.172], [3.889, 2.84, 11.606], [5.914, 10.377, 10.976], [4.526, 5.53, 12.851], [0.496, 5.231, 11.032], [4.597, 10.316, 5.607], [0.81, 0.624, 8.039], [6.348, 6.304, 8.912], [2.322, 2.622, 11.215], [0.707, 1.545, 13.806], [2.168, 0.381, 8.928], [7.698, 5.417, 8.907], [5.751, 8.915, 11.802], [1.678, 4.079, 10.979], [2.259, 6.541, 16.702], [2.095, 8.874, 19.341], [9.106, 9.034, 19.197], [2.035, 0.832, 24.402], [0.334, 7.773, 19.405], [0.257, 3.758, 21.165], [3.784, 7.231, 24.834], [3.784, 10.038, 24.774], [7.283, 10.04, 24.782], [7.286, 1.981, 24.832], [3.785, 4.788, 24.779], [7.211, 8.955, 21.024], [7.217, 2.663, 17.302], [3.687, 6.178, 20.805], [9.024, 4.835, 22.826], [8.979, 1.43, 19.198], [9.033, 7.556, 23.018], [9.034, 0.834, 24.404], [5.533, 10.083, 22.82], [0.496, 7.914, 17.272], [2.337, 1.11, 19.143], [3.816, 7.674, 19.41], [4.328, 7.233, 17.335], [2.035, 6.083, 24.406], [9.839, 9.375, 15.411], [6.255, 5.378, 16.445], [9.023, 10.084, 22.82], [10.183, 2.932, 17.339], [7.282, 4.791, 24.788], [5.533, 4.835, 22.825], [5.536, 0.833, 24.406], [7.324, 1.002, 20.934], [5.564, 5.198, 20.741], [3.91, 8.929, 21.146], [3.784, 1.979, 24.832], [0.285, 3.419, 23.306], [3.821, 2.484, 19.542], [1.982, 4.931, 20.638], [2.032, 4.83, 22.824], [7.074, 3.566, 21.179], [3.786, 8.669, 23.303], [2.035, 2.304, 23.014], [5.535, 7.556, 23.021], [2.032, 10.079, 22.819], [1.196, 9.638, 16.253], [9.204, 5.094, 20.691], [0.282, 10.038, 24.772], [0.285, 7.231, 24.832], [5.054, 9.463, 18.837], [5.654, 1.329, 19.147], [0.285, 8.668, 23.302], [0.382, 0.961, 20.61], [7.284, 3.424, 23.309], [9.08, 10.389, 20.685], [7.286, 7.232, 24.834], [3.785, 3.42, 23.306], [0.271, 8.992, 21.162], [5.558, 10.362, 20.694], [0.286, 1.98, 24.831], [9.033, 6.085, 24.409], [5.537, 2.306, 23.02], [9.189, 6.5, 19.083], [7.54, 7.594, 19.46], [5.536, 6.084, 24.41], [9.035, 2.308, 23.018], [0.283, 4.789, 24.777], [4.08, 2.707, 14.341], [2.147, 10.302, 20.742], [3.765, 3.714, 21.16], [2.034, 7.553, 23.016], [7.192, 7.663, 17.367], [7.284, 8.673, 23.306], [0.446, 0.475, 17.637], [4.918, 10.433, 15.555], [5.454, 3.911, 19.142], [5.8, 7.461, 15.132], [2.138, 6.384, 18.753], [3.61, 0.82, 14.128], [8.412, 1.01, 15.328], [7.448, 6.135, 20.964], [0.028, 2.852, 14.517], [0.456, 6.275, 20.806], [1.969, 3.504, 19.14], [1.817, 4.621, 13.745], [10.288, 4.959, 14.407], [7.904, 9.408, 13.617], [3.882, 1.008, 21.01], [4.303, 8.61, 14.762], [0.783, 5.448, 15.907], [4.18, 2.193, 17.357], [9.132, 7.733, 16.368], [5.472, 3.763, 17.131], [2.457, 8.152, 15.506], [3.555, 4.441, 14.131], [3.601, 9.509, 13.112], [1.678, 0.669, 14.822], [7.597, 8.06, 12.323], [8.734, 2.641, 16.193], [7.225, 5.857, 14.678], [4.583, 0.327, 17.342], [7.36, 2.517, 19.551], [8.456, 4.097, 15.043], [0.536, 1.879, 18.811], [9.139, 6.452, 14.839], [2.945, 10.157, 17.208]]}, "structure_after_r2SCAN": {"cell_angstrom": [10.5, 10.5, 30.0], "elements": "O Si O O O O O O O O O O O Si Si Si O O Si Si O O O O Si Si O Si Si O Si O Si O O O O Si O Si Si O O O Si O O O O O Si O O O O O O O Si O Si O Si O O Si Si Si Si O O O Hf O O Hf Hf O O O O O O O O O O O O Hf O O O Hf O Hf O O O O O O Hf O Hf O O Hf Hf Hf O O Hf O O O Hf Hf O O O O Hf O Hf Hf O Hf O Hf O Hf O O Hf Hf O O O Hf O O O Hf O O O O O Mg O O O O O O Nb O O Mg O O Mg Mg O Nb O O Mg Nb Mg Nb Nb O Nb O O", "tags": "011001110001000011001101111100011001001110000010100101100001111000110011111211222221112122211112112122211122112122221122112121221122211222111212111111111111111111111111111111111", "positions_angstrom": [[9.02, 7.674, 6.047], [9.168, 10.232, 14.203], [3.379, 7.801, 10.809], [6.569, 7.898, 8.657], [5.704, 0.952, 7.698], [3.754, 5.025, 15.753], [7.218, 6.185, 12.644], [2.414, 1.686, 9.827], [7.184, 9.766, 6.109], [5.627, 4.313, 5.481], [6.888, 3.154, 7.366], [1.737, 1.929, 12.352], [9.786, 10.264, 6.006], [10.114, 6.482, 6.385], [3.222, 9.884, 6.327], [6.782, 3.162, 5.737], [10.192, 0.506, 13.186], [8.855, 3.91, 18.964], [4.653, 4.762, 6.746], [9.652, 3.538, 6.021], [5.696, 5.984, 10.388], [1.046, 6.745, 10.555], [3.261, 10.345, 7.879], [5.786, 2.596, 9.736], [6.024, 5.456, 11.886], [2.058, 7.786, 9.787], [1.76, 9.411, 9.71], [6.106, 6.93, 16.468], [9.175, 4.836, 8.643], [6.327, 1.685, 5.247], [5.993, 0.391, 6.175], [7.102, 10.236, 9.878], [4.115, 9.01, 11.567], [0.166, 2.249, 5.88], [3.303, 5.57, 6.322], [10.419, 5.27, 12.447], [5.41, 5.811, 7.712], [2.508, 6.942, 6.739], [5.963, 6.784, 19.222], [5.534, 2.644, 11.312], [7.783, 8.798, 9.359], [2.224, 7.022, 8.332], [3.272, 8.268, 6.247], [9.987, 6.098, 7.977], [8.67, 9.215, 6.537], [1.891, 0.118, 5.706], [8.446, 8.045, 10.558], [4.352, 3.371, 7.583], [6.031, 1.205, 11.901], [10.084, 5.055, 5.575], [0.534, 0.724, 6.409], [9.89, 4.571, 10.051], [1.067, 7.062, 6.028], [4.359, 10.297, 10.544], [6.378, 3.85, 11.928], [8.748, 9.251, 8.159], [8.274, 3.358, 5.166], [9.363, 3.619, 7.605], [5.638, 2.512, 8.172], [3.953, 2.944, 11.548], [5.96, 10.366, 10.958], [4.686, 5.574, 12.839], [0.56, 5.242, 10.947], [4.597, 10.316, 5.607], [0.81, 0.624, 8.039], [6.348, 6.304, 8.912], [2.405, 2.695, 11.094], [0.87, 1.504, 13.654], [2.168, 0.381, 8.928], [7.698, 5.417, 8.907], [5.811, 8.884, 11.754], [1.777, 4.144, 10.807], [2.508, 6.488, 16.525], [2.393, 8.846, 19.108], [9.402, 9.021, 18.954], [2.345, 0.841, 24.153], [0.624, 7.761, 19.193], [0.562, 3.756, 20.921], [4.094, 7.24, 24.585], [4.094, 10.047, 24.526], [7.592, 10.049, 24.533], [7.596, 1.99, 24.584], [4.094, 4.798, 24.531], [7.517, 8.961, 20.782], [7.478, 2.641, 17.13], [3.99, 6.176, 20.598], [9.334, 4.844, 22.577], [9.273, 1.402, 18.949], [9.343, 7.565, 22.769], [9.343, 0.843, 24.156], [5.843, 10.092, 22.572], [0.784, 7.881, 17.077], [2.681, 1.057, 18.878], [4.11, 7.651, 19.192], [4.592, 7.221, 17.119], [2.344, 6.092, 24.158], [10.084, 9.3, 15.207], [6.505, 5.362, 16.266], [9.333, 10.093, 22.571], [10.48, 2.905, 17.13], [7.592, 4.8, 24.539], [5.843, 4.844, 22.576], [5.845, 0.842, 24.157], [7.63, 1.01, 20.704], [5.86, 5.183, 20.499], [4.216, 8.929, 20.904], [4.094, 1.988, 24.583], [0.595, 3.428, 23.057], [4.124, 2.464, 19.315], [2.283, 4.93, 20.388], [2.342, 4.84, 22.575], [7.388, 3.571, 20.932], [4.096, 8.678, 23.054], [2.345, 2.313, 22.766], [5.844, 7.565, 22.772], [2.342, 10.088, 22.57], [1.465, 9.57, 16.004], [9.498, 5.079, 20.442], [0.592, 10.047, 24.523], [0.595, 7.24, 24.583], [5.34, 9.438, 18.612], [5.955, 1.303, 18.92], [0.595, 8.677, 23.053], [0.696, 0.949, 20.342], [7.594, 3.433, 23.06], [9.377, 10.386, 20.431], [7.596, 7.241, 24.586], [4.095, 3.429, 23.057], [0.575, 8.999, 20.919], [5.863, 10.359, 20.455], [0.596, 1.988, 24.582], [9.343, 6.094, 24.16], [5.846, 2.315, 22.771], [9.483, 6.488, 18.842], [7.83, 7.576, 19.239], [5.845, 6.093, 24.161], [9.344, 2.317, 22.769], [0.593, 4.798, 24.528], [4.342, 2.662, 14.198], [2.458, 10.287, 20.49], [4.07, 3.715, 20.916], [2.344, 7.562, 22.768], [7.456, 7.648, 17.166], [7.594, 8.682, 23.057], [0.749, 0.43, 17.398], [5.241, 10.413, 15.359], [5.744, 3.886, 18.911], [6.073, 7.448, 14.939], [2.43, 6.343, 18.573], [3.867, 0.784, 14.015], [8.663, 0.941, 15.231], [7.75, 6.13, 20.728], [0.191, 2.778, 14.42], [0.746, 6.267, 20.586], [2.275, 3.465, 18.908], [1.992, 4.534, 13.633], [10.509, 4.903, 14.314], [8.041, 9.422, 13.505], [4.188, 1.006, 20.786], [4.552, 8.568, 14.613], [1.019, 5.379, 15.809], [4.464, 2.154, 17.132], [9.396, 7.694, 16.228], [5.736, 3.729, 16.911], [2.696, 8.052, 15.282], [3.74, 4.368, 14.006], [3.699, 9.491, 13.043], [1.894, 0.646, 14.622], [7.689, 8.037, 12.283], [9.004, 2.595, 16.026], [7.496, 5.791, 14.535], [4.857, 0.291, 17.13], [7.665, 2.502, 19.31], [8.666, 4.059, 14.906], [0.863, 1.842, 18.551], [9.385, 6.411, 14.728], [3.233, 10.072, 16.91]]}, "run_times": ["melt and quench of 2 cells with the learned potential PET-MAD, 64 runs (177 atoms): 2,523 to 6,088 s each on 4 vCPUs (AMD EPYC, Intel Xeon).", "r²SCAN relaxation, 128 runs (177 atoms): 108 to 919 s each on 16 vCPUs (AMD EPYC, Intel Xeon).", "HSE06 single point, 4 runs (177 atoms): 481 to 632 s each on 16 vCPUs (AMD EPYC)."]}